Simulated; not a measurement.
{"formula": "CsO3", "space_group": "P2_1/c", "property": "lattice thermal conductivity", "of": {"temperature_K": 600}, "method": {"name": "the phonons' Boltzmann equation with three-phonon, four-phonon and isotope scattering but none by spins, and wave-like tunnelling between branches, on forces from r²SCAN", "program": "The DFT code, phono3py 4.13 and FourPhonon 1.3, with our own scripts for the force constants", "known_error": "In our tests near 300 K, some in PBEsol, crystals that were too anharmonic for this method or had imaginary modes came out at 0.3 to 4 times the measured value."}, "notes": ["The forces are those of the antiferromagnetic state that was calculated, at 0 K. Heat that the spins carry is left out, and so is their scattering of phonons. That scattering would lower the lattice's part, above all where the spins are disordered. In our test at 300 K, MnF₂, MnO and MnTe, and NiO and Fe₂O₃ with a U, came out at 0.7 to 1.4 times their measured conductivities, but Cr₂O₃ at 3.4 times.", "An element's sites are numbered in the order in which the structure lists them.", "Wavevectors q are in the reciprocal axes of the conventional cell.", "The remaining notes are on the crystal's structure and ground state.", "r²SCAN can choose the wrong magnetic order, or give one to a crystal that really has none."], "caution": "Some of these results are doubtful; see the notes after them.", "structure": {"cell": {"a": 6.687, "b": 6.301, "c": 9.037, "beta": 120.76}, "sites": [["Cs", "4e", 0.2394, 0.2422, 0.087], ["O", "4e", 0.0884, 0.5711, 0.7892], ["O", "4e", 0.258, 0.7158, 0.8713], ["O", "4e", 0.3198, 0.7458, 0.0372]], "relaxed_in": "r²SCAN", "starting_structure": "a calculated one from the Materials Project"}, "values": {"conductivity_W_per_m_K": null}, "ground_state": {"method": "r²SCAN", "program": "dft", "energy_above_hull_meV_per_atom": 52, "magnetic_order": "antiferromagnetic", "kind_of_order_is_decided_in_this_method": false}, "notes_on_the_results": {"notes": ["The conductivity isn't settled, since in displacements as large as thermal motion's at 600 K the cubic forces are 31.7% of the harmonic ones, and we trust force constants of the lattice at rest only up to 30%. The fitted force constants give no imaginary phonon.", "Its phonons' widths are on average 94.0% of their frequencies, counting none as over 100%, where we trust this perturbation theory only up to 8%. Without four-phonon scattering, whose calculated rates are unsure once they are so high, the mean width would be 24.0%. The solution itself came to 1.36 W/(m K), as a mean over directions. That and the figures below may be far off, and count as no values. In our tests, crystals that were too anharmonic mostly came out at 0.4 to 0.9 times their measured conductivities, but CuI at 4 times. The force constants were fitted to the forces in 86 randomly displaced supercells, with Born charges found by perturbation theory with PBEsol, on the crystal as relaxed in that.", "By direction, the solution came to 0.62 W/(m K) along a, 0.94 along b and 1.92 along c, and its principal values are 0.62, 0.94 and 2.51. The lowest lies 3° from a.", "The heat capacity is 1.87 MJ/(m³ K). In displacements as large as classical thermal motion's, the cubic forces are 32% of the harmonic ones. The strongest bonds set that figure, which says little of a loosely held atom. Over all the modes, most of which carry little heat, the phonons' widths are on average 94.0% of their frequencies, and would be 24.0% without four-phonon scattering. Four-phonon collisions make 89% of the scattering of those that carry the heat.", "Half of the heat is carried by phonons below 19 cm⁻¹, and nine tenths below 50, in a spectrum that reaches 1079 and whose widest gap runs from 196 to 624. Half is carried by free paths of over 0.34 nm, in modes that hold 0.41% of the heat capacity. Half is carried by phonons that are faster than 1.3 km/s, and half by those that live longer than 0.22 ps. These medians follow whichever modes still carry the heat, so more scattering can raise them. Those figures are of the mean over directions. In the worst one, half of the heat is carried by modes that hold 0.28% of the heat capacity, and the carriers' velocities have a median component that way of 0.91 km/s, and their lifetimes a median of 0.23 ps. In the best, those are 0.28%, 1.1 km/s and 0.18 ps.", "By frequency, in steps of 10 cm⁻¹ from zero, the shares of the heat are 14, 38, 25, 8, 5 and 5%, with 5% above 60. By branch, counted from the lowest at each wavevector, the first 6 carry 25, 40, 17, 3, 1 and 1%, and the other 42 together 12%.", "These are the 8 modes with the largest shares of the heat on this mesh of 405 wavevectors, each with its number of equivalent wavevectors, its frequency, speed and lifetime, and their joint share: branch 2 at q = (0, 1/9, 0), ×2, 9 cm⁻¹, 1.6 km/s, 2.7 ps, 7.6%; branch 3 at q = (1/9, 0, 0), ×2, 18 cm⁻¹, 2.8 km/s, 0.37 ps, 3.5%; branch 2 at q = (1/9, 1/9, −1/5), ×4, 15 cm⁻¹, 1.5 km/s, 0.56 ps, 3.1%; branch 3 at q = (1/9, 1/9, 0), ×4, 23 cm⁻¹, 2.5 km/s, 0.19 ps, 2.6%; branch 2 at q = (1/9, 0, 0), ×2, 10 cm⁻¹, 1.7 km/s, 0.76 ps, 2.6%; branch 2 at q = (1/9, 1/9, 0), ×4, 13 cm⁻¹, 1.5 km/s, 0.54 ps, 2.5%; branch 2 at q = (0, 0, 1/5), ×2, 13 cm⁻¹, 1.4 km/s, 0.85 ps, 2.5%; branch 1 at q = (1/9, 1/9, 0), ×4, 11 cm⁻¹, 1.3 km/s, 0.71 ps, 2.5%. The modes nearest Γ also stand for the longer waves that the mesh misses, so their shares, and those of the lowest frequencies, depend on the mesh. The four-phonon rates are sampled at random, so the lifetime and share of a mode that is scattered mostly that way can be far off.", "It would be 14% higher without four-phonon scattering, the same with one isotope of each element, and the same by relaxation times, which treat every collision as resisting the flow. Tunnelling between modes gives 99% of it, or 1.3 W/(m K), which is left out of the shares of the heat above. In grains of 100 nm, whose walls scatter every phonon, it is 1.36 W/(m K), or 100% as much. That includes 1.3 W/(m K) of tunnelling, which was calculated again with the walls' scattering added to the modes' widths. Of the heat in those grains, tunnelling aside, half is carried below 19 cm⁻¹ and nine tenths below 50, and the lowest three branches carry 82%. With tunnelling, the conductivity within such a grain is 0.62 W/(m K) along a, 0.94 along b and 1.92 along c. Tunnelling isn't calculated again for the mean values without four-phonon scattering and with one isotope of each element, but is held at 1.3 W/(m K).", "By the fitted force constants, the lowest optical mode at Γ is 33 cm⁻¹, with 69% of its kinetic energy on Cs and 31% on O (13% on O1); and the lowest mode of the waves that double the cell, at q = (0, 0, 1/2), is 25 cm⁻¹, moving the atoms mostly along a, with 72% of its kinetic energy on Cs and 28% on O (11% on O3). Under 40 cm⁻¹ the fit can be off by tens of cm⁻¹, and can hide a weak instability. A mode can be low because its atoms are heavy, so these shares needn't show which atom is held most loosely.", "At 600 K its phonons are strongly damped. Heat then also shifts their frequencies, which is left out, and can change the value by a third or more. The widths and the four-phonon share may be too high, and the conductivity too low, since the crystal has stiff bonds, with phonons up to 1079 cm⁻¹, and where such bonds swing, as in a molecular ion, this method can overstate four-phonon scattering.", "A separate calculation of its harmonic spectrum, by frozen waves, found no imaginary mode at its own wavevectors.", "The remaining notes are on the crystal's structure and ground state.", "The magnetic order is undecided, since the lowest states are too close to rank with confidence.", "The gap depends on the order: in r²SCAN and on the same k-points, another state, with a net moment of 0.5 μB per formula unit, has a gap that is 0.08 eV narrower.", "Where a spin is spread over several atoms, as here, the gap in r²SCAN was typically about half of HSE06's in our tests."]}, "run_times": {"this_property": ["Drawing of randomly displaced supercells: 2 s on 4 vCPUs (AMD EPYC).", "r²SCAN single point, 90 runs (spin-polarised): from 10 s (48 atoms, 2×2×2 k-mesh) to 45 s (80 atoms, 12 k-points) on 16 vCPUs (AMD EPYC), summing to 32 min.", "PBEsol single point (16 atoms, 30 k-points, spin-polarised): 18 s on 4 vCPUs (Intel Xeon).", "PBEsol single point (16 atoms, 120 k-points, spin-polarised): 15 s on 16 vCPUs (AMD EPYC).", "PBEsol relaxation (16 atoms, 60 k-points, spin-polarised, 7 steps): 17 s on 16 vCPUs (AMD EPYC).", "PBEsol single point with band energies, 2 runs (16 atoms, 120 k-points, spin-polarised): 19 s (bands at 53 k-points) and 32 s (bands at 204 k-points) on 16 vCPUs (AMD EPYC).", "PBEsol DFPT permittivity and Born charges with their ground state (16 atoms, 72 k-points, further k-points of its own for the field's response, spin-polarised): 66 s on 16 vCPUs (AMD EPYC).", "phono3py and FourPhonon, phonon Boltzmann transport with three-phonon scattering and randomly sampled four-phonon processes, after a fit of force constants to given forces (16 atoms, 405 three-phonon q-points): 4.0 min on 16 vCPUs (AMD EPYC).", "Together these used 10 vCPU-hours."]}}